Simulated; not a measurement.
{"formula": "KMgPO4·H2O", "space_group": "Pmn2_1", "property": "band gap under pressure", "method": {"name": "r²SCAN, from cells of slightly less and more volume with the shape and atoms relaxed, at 0 K", "program": "dft", "known_error": "In our tests of r²SCAN on nine mostly stiff crystals without moments, the gap's dE/d ln V was on average 1.0 eV from the measured one and its dE/dP 7 meV per GPa, though a soft crystal's error per GPa can be many times that."}, "notes": ["The remaining notes are on the crystal's structure and ground state.", "The gap in r²SCAN is typically 20 to 30% too narrow, by our tests."], "caution": "Some of these results are doubtful; see the notes after them.", "values": {"gap_slope_with_pressure_meV_per_GPa": 126, "gap_slope_with_log_volume_eV": -6.73, "least_direct_gap_slope_with_log_volume_eV": -6.94, "hydrostatic_bulk_modulus_GPa": 53.2}, "structure": {"cell": {"a": 5.575, "b": 8.227, "c": 4.753}, "sites": [["K", "2a", 0, 0.0414, 0], ["Mg", "2a", 0, 0.4831, 0.1261], ["H", "4b", 0.1394, 0.3017, 0.5499], ["P", "2a", 0, 0.7105, 0.5575], ["O", "2a", 0, 0.2887, 0.4278], ["O", "2a", 0, 0.6798, 0.8748], ["O", "2a", 0, 0.8915, 0.4952], ["O", "4b", 0.2204, 0.6239, 0.4174]], "relaxed_in": "r²SCAN", "starting_structure": "a measured one from the Crystallography Open Database"}, "ground_state": {"method": "r²SCAN", "program": "dft", "energy_above_hull_meV_per_atom": 0, "band_gap_eV": 5.85, "magnetic_order": "none"}, "notes_on_the_results": {"notes": ["With 2% less and more volume (steps of 0.02 in ln V), and the shape and atoms relaxed, the pressure changes by +1.13 and −1.00 GPa, which is a bulk modulus of 53.2 GPa. Each 1% of volume changes a by 0.25%, b by 0.48% and c by 0.27%.", "The r²SCAN gap changes by +135 meV when squeezed and by −135 meV when stretched, so dE/d ln V is −6.73 eV and dE/dP is 126.5 meV per GPa.", "The least direct gap changes by +139 meV when squeezed and by −138 meV when stretched, so its dE/d ln V is −6.94 eV and its dE/dP is 130.4 meV per GPa.", "Its elastic constants didn't settle whether the structure is mechanically stable, and these results are for it with its symmetry kept."]}, "run_times": {"this_property": ["r²SCAN relaxation in a fixed cell, 6 runs (20 atoms, 180 k-points): from 14 s (2 steps) to 36 s (4 steps) on 16 vCPUs, summing to 2.6 min.", "r²SCAN single point with band energies, 3 runs (20 atoms): from 10 s (48 k-points, bands at 56 k-points) to 13 s (54 k-points, bands at 62 k-points) on 16 vCPUs (AMD EPYC), summing to 34 s.", "Together these used 51 vCPU-minutes."]}}